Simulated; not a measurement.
{"formula": "WF5", "space_group": "C2/c", "property": "Bader charges", "method": {"name": "r²SCAN+U+rVV10 (U = 3 eV on W), with Bader's analysis of the density", "program": "our DFT code", "known_error": "In our tests on over 100 crystals, our DFT code's and VASP's mean charges of an element differed by 0.01 e in the median, and by about 0.3 e at most, in perchlorates, where our DFT code's match a calculation with all the electrons."}, "notes": ["Sites are numbered by element in the order of the structure's list, and are given only where an element's atoms differ by 0.05 e or more.", "A Bader charge is not an oxidation state: in a salt it's usually smaller, and in an alloy it also counts how the atoms share the space.", "Our own script averages the atoms' charges, and gives any maximum of the density on a bond between two like atoms of a non-metal or metalloid to those atoms.", "The values leave out spin–orbit coupling.", "The remaining notes are on the crystal's structure and ground state.", "The magnetic orders were compared without spin–orbit coupling, which is strong on W, and can change which is lowest.", "r²SCAN+U+rVV10 can choose the wrong magnetic order, or give one to a crystal that really has none.", "A U can give moments to a compound with one d electron that really has none, as it does the metal SrVO₃, and VO₂, whose ions really pair."], "caution": "The crystal's structure or ground state is in some doubt; see the notes after the results.", "values": {"mean_charges_e": {"W": 3.18, "F": -0.64}, "charges_of_unlike_sites_e": {"F1": -0.69, "F2": -0.63, "F3": -0.62}, "mean_basin_volumes_Å3": {"W": 9.6, "F": 14.5}}, "structure": {"cell": {"a": 5.239, "b": 9.047, "c": 7.238, "beta": 107.24}, "sites": [["W", "4c", 0.25, 0.25, 0], ["F", "4e", 0, 0.6734, 0.25], ["F", "8f", 0.0372, 0.1548, 0.4503], ["F", "8f", 0.178, 0.4076, 0.1415]], "relaxed_in": "r²SCAN+U+rVV10 (U = 3 eV on W)", "starting_structure": "a calculated one from the Materials Project"}, "ground_state": {"method": "r²SCAN+U+rVV10", "program": "our DFT code", "energy_above_hull_meV_per_atom": 66, "magnetic_order": "ferromagnetic", "kind_of_order_is_decided_in_this_method": false}, "notes_on_the_results": {"notes": ["The remaining notes are on the crystal's structure and ground state.", "The crystal's relaxation began in space group P2_1/c with 24 atoms in the primitive cell, and ended within 0.03 Å of the higher symmetry of space group C2/c.", "Another structure of this formula, one built by analogy with a form of MoF₅, in space group C2/m, lies 62 meV per atom below the crystal.", "The magnetic order is undecided, since the lowest states are too close to rank with confidence.", "The gap in r²SCAN+U+rVV10 may be too narrow, but a U on Mo or W can also open a gap in a crystal that is really a metal."]}, "run_times": {"this_property": ["Our DFT code, r²SCAN+U+rVV10 single point with Bader charges (24 atoms, 120 k-points, spin-polarised): 58 s on 16 vCPUs (AMD EPYC)."]}}